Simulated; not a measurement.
{"formula": "Ga2NpCl6", "space_group": "P4_2/mnm", "property": "orbital make-up of the electronic states", "method": {"name": "r²SCAN+U (U = 1 eV on Np), with Löwdin's projections of the states", "program": "dft", "known_error": "We haven't tested it with a U on an f shell, and without a U another choice of orbitals often changes a share by 10 to 60% of itself, and typically moves a centre by 0.1 eV, or by 0.3 for an early metal's d and 0.7 for a metal's p."}, "notes": ["The DFT code projects the states on free atoms' orbitals, made orthogonal by Löwdin's method, and our own script averages over energy, so counts and shares are approximate.", "A shell's centre is the mean energy of the middle 80% of its filled states, over all its element's atoms, and its marks are the means around their 10% and 90% points. Its count includes its share of the bonds, so a formally empty shell has one too.", "Energies are from the valence-band top, and states are counted down to −12 eV, or −17 for Ga 4s, Ga 4p, Np 6d and Cl 3p. A shell may have gaps between its marks, so its centre is a mean and needn't be a level. Weight in a distant band can pull a mark far out, and the centre too.", "The U lowers the filled states of the shell that it acts on and raises the empty ones, so these figures depend on its size.", "In reality the 5f states of Np are much changed by spin–orbit coupling and by correlation, which are left out, so their figures are only a rough guide.", "The shares of the highest filled and the lowest empty state are means over any states that are degenerate with them. Those within 0.3 eV can differ, since a flatter band nearby can outweigh that state.", "The rest of the states lies in shells that aren't named, such as most elements' outer s, or in no orbital, as between the atoms. Most metals' empty p shells aren't projected on, so their neighbours' counts and shares take in part of that weight.", "The d shell of Np is wide enough to take in part of the neighbours' states, so its weight in the filled states can be too high.", "The remaining notes are on the crystal's structure and ground state.", "The ground state's moments on neptunium are the spins alone, without the orbital moments that spin–orbit coupling brings. The real moments on neptunium, and their order, may be quite different, or they may vanish.", "r²SCAN+U can choose the wrong magnetic order, or give one to a crystal that really has none."], "caution": "The crystal's structure or ground state is in some doubt; see the notes after the results.", "values": {"filled_shells": {"Ga 4s": {"electrons_per_atom": 1.9, "centre_eV": -2.81, "lower_mark_eV": -5.1, "upper_mark_eV": -0.5}, "Ga 4p": {"electrons_per_atom": 0.8, "centre_eV": null, "lower_mark_eV": null, "upper_mark_eV": -2.2}, "Np 6d": {"electrons_per_atom": 2.1, "centre_eV": null, "lower_mark_eV": null, "upper_mark_eV": -2.3}, "Np 5f": {"electrons_per_atom": 3.8, "centre_eV": -1.87, "lower_mark_eV": -2.9, "upper_mark_eV": -1.1}, "Cl 3p": {"electrons_per_atom": 5.3, "centre_eV": -2.8, "lower_mark_eV": -4.1, "upper_mark_eV": -1.6}}, "shares_within_0.3_eV_of_the_valence_band_top_percent": {"Cl 3p": 46, "Ga 4s": 42, "Np 5f": 8, "Np 6d": 2, "Ga 4p": 1, "the rest": 1}, "shares_within_0.3_eV_of_the_conduction_band_bottom_percent": {"Np 5f": 84, "Cl 3p": 13, "Ga 4p": 1, "Ga 4s": 1, "the rest": 2}, "shares_of_the_highest_filled_state_percent": {"Cl 3p": 47, "Ga 4s": 42, "Np 5f": 9, "Ga 4p": 1, "the rest": 1}, "shares_of_the_lowest_empty_state_percent": {"Np 5f": 87, "Cl 3p": 11, "Ga 4p": 1, "the rest": 2}}, "structure": {"cell": {"a": 6.79, "c": 12.692}, "sites": [["Ga", "4e", 0, 0, 0.3315], ["Np", "2a", 0, 0, 0], ["Cl", "4f", 0.2708, 0.2708, 0], ["Cl", "8j", 0.3148, 0.3148, 0.3467]], "relaxed_in": "r²SCAN+U (U = 1 eV on Np)", "starting_structure": "a calculated one from the Alexandria database"}, "ground_state": {"method": "r²SCAN+U", "program": "dft", "energy_above_hull_meV_per_atom": 210, "magnetic_order": "antiferromagnetic", "kind_of_order_is_decided_in_this_method": false}, "notes_on_the_results": {"notes": ["Part of Ga 4p lies far down, among the s bands, which pull its lower mark down to −14.9 eV, and can pull its centre too, which comes out at −5.13 eV, so neither is given as a value.", "Part of Np 6d lies far down, among the s bands, which pull its lower mark down to −15.1 eV, and can pull its centre too, which comes out at −5.54 eV, so neither is given as a value.", "The remaining notes are on the crystal's structure and ground state.", "The magnetic order is undecided, since the lowest states are too close to rank with confidence.", "The gap depends on the order: in r²SCAN+U and on the same k-points, another state, with a net moment of 3.0 μB per formula unit, has a gap that is 0.15 eV narrower.", "The electrons with a U may settle in several states, and this is the lowest that a search found in this cell."]}, "run_times": {"this_property": ["r²SCAN+U single point with density of states (36 atoms, 3×3×3 k-mesh, 180-point k-mesh for the density of states, spin-polarised): 3.2 min on 16 vCPUs (Intel Xeon)."]}}